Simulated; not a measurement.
{"subject": "Diffusion of one C adatom on W(211)", "series": ["Adatoms on W(211), in which the adatom changes", "C adatoms on metals' bcc (211) faces, in which the substrate's metal changes"], "substrate": "The cell has W₈₄ and one adatom, in 10.93 × 13.38 Å at 90°, and is 23.1 Å high. It was cut from the bcc crystal (a = 3.154 Å in PBEsol), with close-packed rows along x, and its lowest 36 atoms are held. The clean slab was relaxed in each semilocal method, also from one random shake, which found nothing lower by over 0.02 eV. No other reconstruction was tried, whatever the real face does.", "method": {"PBEsol": "Plane-wave PAW in the DFT code, with a cutoff of 420 eV (the middle of a smooth one), 3 × 3 k-points centred on Γ, Gaussian smearing of 0.15 eV extrapolated to zero, and a dipole correction. Sites and saddles were run without spin, unless a test of each found a lower magnetic state. Each site and saddle is converged to 0.03 eV/Å on DFT's own forces, and each saddle's DFT curvature along its path is negative or nearly zero, unless a doubt says otherwise. Forces had an SCF tolerance of 1e-6 eV an atom, which is looser than the default. Each energy had the default, and the program's search for lower electronic states. In a magnetic slab that search keeps the order of the slab's moments.", "r²SCAN+rVV10": "Converged in the same way at its own lattice constant (+0.2%), with a cutoff of 450 eV. Its points began at PBEsol's, and it had no search of its own for other sites or paths.", "RPBE": "Converged in the same way at its own lattice constant (+1.4%), with a cutoff of 420 eV. Its points began at PBEsol's, and it had no search of its own for other sites or paths.", "search": "The learned potential PET-MAD-S v1.6.0, corrected to this case's 17 PBEsol points, proposed the structures. From 9 unlike places it found 2 sites and traced 4 paths between sites. Exchange with the surface's atoms isn't covered. Every energy here is DFT's, but which sites a saddle joins, and the stability of each point in other directions, rest on that corrected potential.", "left_out": "The energies have no zero-point or thermal part, and no spin–orbit coupling. The cell is neutral, and the surface has no defects but those named."}, "known_errors": ["Against 87 measured barriers on flat faces, mostly of metals, r²SCAN+rVV10's median error is 26% (0.08 eV), more often too high than too low, which misses our mark of 20%. Between cases that share an adatom or a substrate and differ by over 0.1 eV, it has the right order in 169 of 186 pairs, with a mean error of 47% of the mean difference. The measurements have errors too, and those of different laboratories sometimes differ severalfold. On the 67 that all three have, the median errors are 25% in r²SCAN+rVV10, 26% in PBEsol and 19% in RPBE.", "Against 26 measured adsorption energies of metal atoms, nearly all on metals, r²SCAN+rVV10's median error is 26% (0.53 eV; always guessing the measured median gives 15%), and it binds too strongly in 21. That misses our mark of 10%.", "A harder search from other starts, begun on another potential, was made for 24 random cases of this sort. It changed none of 31 barriers by over 0.03 eV, and 2 more had a value in only one of the searches. Rearranged structures are only met by chance, and it met one over 0.1 eV below the usual search's lowest in 1 of those cases. In one its lowest site was 1.6 eV (20%) higher.", "In 15 random cases on flat metals, two more layers with a finer k-mesh and more vacuum changed barriers by a mean of 0.01 eV (2% of their mean size) and at most 0.03 eV, and adsorption energies by a mean of 0.04 eV (1% or less of their mean size) and at most 0.14 eV. In 1 case the larger cell gave no barrier. In one more the two cells' lowest sites were unlike structures, 2.8 eV apart.", "In 11 random cases on flat metals, a wider cell changed barriers by a mean of 0.01 eV (3% of their mean size) and at most 0.07 eV, and adsorption energies by a mean of 0.04 eV (1% of their mean size) and at most 0.11 eV. In one more the two cells' lowest sites were unlike structures, 1.1 eV apart."], "meanings": "An adsorption energy is from the clean slab and the free atom, and is negative where the atom binds. A barrier for hopping is the highest saddle on the lowest route that was found from the adatom's lowest site to a copy of it, less that site's energy. A structure counts as rearranged, and not as a site, if an atom of the slab has left its place, or if the adatom lies over 2 Å below where it would touch the slab from above (by covalent radii).", "doubts": ["Some of these results are doubtful; see the notes after them."], "energies_eV": {"barrier for hopping, in the easiest direction": {"PBEsol": 0.934, "r²SCAN+rVV10": 0.81, "RPBE": 0.67}, "barrier for hopping, in any other direction": {"PBEsol": 1.09, "r²SCAN+rVV10": 1.03, "RPBE": 0.93}, "adsorption energy": {"PBEsol": -8.156, "r²SCAN+rVV10": -7.576, "RPBE": -7.166}}, "agreement_between_methods": ["The barrier for hopping spans 0.264 eV among these 3 methods, or 33% of their mean size.", "The adsorption energy spans 0.990 eV among these 3 methods, or 13% of their mean size.", "They agree on the sign of each energy that more than one of them gives."], "rates_per_second": {"about": "At 25, 100, 250 and 400 °C, for crossing one copy of that saddle from the site that its barrier counts from, by transition-state theory with no tunnelling or recrossing. Every method takes PBEsol's prefactors, which treat the adatom alone, on a held slab, as a quantum harmonic oscillator. The prefactors haven't been checked against measurements, and an error of 0.1 eV in a barrier changes a rate 49-fold at 25 °C and 5.6-fold at 400 °C.", "hopping, in the easiest direction": {"prefactor": "5.1e12, 5.5e12, 5.9e12, 6.0e12 (from vibrations of 12.2, 14.5 and 14.8 THz at the site, and 20.2 and 20.5 THz across the saddle)", "PBEsol": "8.3e-4, 1.3e0, 5.9e3, 6.1e5", "r²SCAN+rVV10": "1.0e-1, 6.3e1, 9.2e4, 5.2e6", "RPBE": "2.4e1, 4.9e3, 2.1e6, 5.8e7", "fastest_over_slowest": "2.9e4, 3.7e3, 3.5e2, 95"}, "hopping, in any other direction": {"prefactor": "7.1e12, 7.3e12, 7.5e12, 7.6e12 (from vibrations of 12.2, 14.5 and 14.8 THz at the site, and 17.9 and 19.1 THz across the saddle)", "PBEsol": "2.7e-6, 1.4e-2, 2.4e2, 5.2e4", "r²SCAN+rVV10": "2.7e-5, 8.9e-2, 8.9e2, 1.5e5", "RPBE": "1.3e-3, 2.0e0, 8.2e3, 8.2e5", "fastest_over_slowest": "5.1e2, 1.4e2, 35, 16"}}, "routes_in_PBEsol": {"barrier for hopping, in the easiest direction": "The route runs across the close-packed rows. On the corrected potential the route has 3 moves, of 1.6, 2.2 and 1.6 Å, and advances by (0.0, 4.5) Å.", "barrier for hopping, in any other direction": "The route runs along the close-packed rows. On the corrected potential the route has 2 moves, of 2.0 and 1.6 Å, and advances by (-2.7, 0.0) Å."}, "sites_and_saddles_in_PBEsol": {"lowest site": {"nearest_neighbours_A": "2 W at 2.11, 1 W at 2.12, 1 W at 2.16", "height_over_the_clean_slab's_outermost_atom_A": 0.43, "most_displaced_atom_of_the_slab": "W, by 0.19 Å", "adatom's_Bader_charge_e": -1.26, "adatom's_Hirshfeld_moment_muB": 0.0, "change_in_the_work_function_eV": 0.05, "atoms_around_the_adatom_A": "C 0.00 0.00 0.00; W -0.31 -2.05 -0.36; W -0.31 2.05 -0.36; W 1.47 0.00 -1.53; W -1.45 0.00 -1.60; W 2.45 -2.26 -0.43; W 2.45 2.26 -0.43; W 0.46 -2.22 -2.81; W 0.46 2.22 -2.81; W -3.07 2.25 -0.44; W -3.08 -2.25 -0.44; W -0.42 0.00 -4.12"}, "saddle of the hop in the easiest direction": {"energy_over_the_lowest_site_eV": 0.934, "nearest_neighbours_A": "2 W at 1.93", "height_over_the_clean_slab's_outermost_atom_A": 1.36, "most_displaced_atom_of_the_slab": "W, by 0.14 Å", "adatom's_Bader_charge_e": -1.01, "adatom's_Hirshfeld_moment_muB": 0.0, "change_in_the_work_function_eV": 0.27, "adatom's_rough_share_of_the_motion_along_the_path": 0.99, "atoms_around_the_adatom_A": "C 0.00 0.00 0.00; W -1.46 0.00 -1.26; W 1.42 0.00 -1.31; W 0.36 2.22 -2.46; W 0.36 -2.23 -2.46; W -0.55 0.00 -3.74; W -2.38 2.23 -2.45; W -2.38 -2.24 -2.45"}, "saddle of the hop in another direction": {"energy_over_the_lowest_site_eV": 1.09, "nearest_neighbours_A": "1 W at 1.93, 1 W at 1.98", "height_over_the_clean_slab's_outermost_atom_A": 0.68, "most_displaced_atom_of_the_slab": "W, by 0.20 Å", "adatom's_Bader_charge_e": -1.07, "adatom's_Hirshfeld_moment_muB": 0.0, "change_in_the_work_function_eV": 0.08, "adatom's_rough_share_of_the_motion_along_the_path": 0.89, "atoms_around_the_adatom_A": "C 0.00 0.00 0.00; W 0.60 1.75 -0.57; W -0.54 -0.65 -1.79; W -2.23 1.61 -0.67; W 2.24 -0.58 -1.76; W 0.47 -2.80 -0.67; W 1.29 1.63 -3.07; W 3.28 1.67 -0.68; W -1.42 1.64 -3.05; W -2.29 -2.87 -0.70; W -3.26 -0.61 -1.79"}, "other site 1": {"energy_over_the_lowest_site_eV": 0.359, "nearest_neighbours_A": "2 W at 1.99, 1 W at 2.08", "height_over_the_clean_slab's_outermost_atom_A": 0.75, "most_displaced_atom_of_the_slab": "W, by 0.22 Å", "adatom's_Bader_charge_e": -1.18, "adatom's_Hirshfeld_moment_muB": 0.0, "change_in_the_work_function_eV": 0.09, "atoms_around_the_adatom_A": "C 0.00 0.00 0.00; W 1.44 1.20 -0.66; W -1.51 1.06 -0.73; W 0.27 -1.11 -1.75; W -2.50 -1.14 -1.87; W -0.66 1.11 -3.14; W 1.25 -3.37 -0.75; W 3.01 -1.10 -1.85; W -1.50 -3.38 -0.75; W 0.25 3.33 -1.83; W 2.09 1.10 -3.15"}}, "clean_surface": {"work_function_eV": {"PBEsol": 4.35, "r²SCAN+rVV10": 4.4, "RPBE": 4.12}, "top_layer's_d_band_centre_from_the_Fermi_level_eV": {"PBEsol": {"W": -0.02}}, "largest_Hirshfeld_moment_of_an_atom_muB": {"PBEsol": 0.0, "r²SCAN+rVV10": 0.44, "RPBE": 0.0}}, "free_atom": {"moment_muB": {"PBEsol": 2.0, "r²SCAN+rVV10": 2.0, "RPBE": 2.0}}, "notes_on_the_results": {"doubts": ["For the saddle of the hop in the easiest direction, saddle of the hop in another direction and clean slab, the program warned in r²SCAN+rVV10 that it couldn't confirm the electronic state as the lowest.", "The clean slab is magnetic in r²SCAN+rVV10 (up to 0.44 μB on an atom), but not in PBEsol and RPBE. That magnetism may be an error of the functional, which its values then carry."]}, "run_times": ["r²SCAN+rVV10 relaxation of a bulk metal in the DFT code (1 atoms): 9 s on 8 vCPUs (AMD EPYC).", "r²SCAN+rVV10 relaxation of a clean slab (84 atoms): 4,214 s on 16 vCPUs (AMD EPYC).", "PBEsol relaxation of a bulk metal in the DFT code (1 atoms): 8 s on 8 vCPUs (AMD EPYC).", "PBEsol relaxation of a clean slab, 2 runs (84 atoms): 179 to 301 s each on 16 vCPUs (AMD EPYC).", "search for sites and paths on the learned potential PET-MAD-S v1.6.0 (85 atoms): 197 s on 8 vCPUs (AMD EPYC).", "PBEsol single points that steer the search in the DFT code, 3 runs (85 atoms): 11 to 18 s each on one H100.", "search for sites and paths on the learned potential PET-MAD-S v1.6.0, corrected to the DFT points so far, 2 runs (85 atoms): 211 to 244 s each on 8 vCPUs (AMD EPYC).", "PBEsol points that settle a minimum, and its search for lower states, in the DFT code, 2 runs (85 atoms): 35 to 44 s each on one H100.", "PBEsol points that settle a saddle, and its search for lower states, in the DFT code, 2 runs (85 atoms): 36 to 41 s each on one H100.", "PBEsol single point of a clean slab, with the search for lower states, in the DFT code (84 atoms): 324 s on 16 vCPUs (AMD EPYC).", "PBEsol states of a free atom in the DFT code (1 atoms): 39 s on 8 vCPUs (AMD EPYC).", "PBEsol single points for the adatom's vibrations in the DFT code, 3 runs (85 atoms): 23 to 49 s each on one H100.", "r²SCAN+rVV10 single point of a clean slab, with the search for lower states, in the DFT code (84 atoms): 3,521 s on 16 vCPUs (AMD EPYC).", "r²SCAN+rVV10 states of a free atom in the DFT code (1 atoms): 32 s on 8 vCPUs (AMD EPYC).", "r²SCAN+rVV10 points that settle a minimum, and its search for lower states, in the DFT code (85 atoms): 107 s on one H100.", "r²SCAN+rVV10 points that settle a saddle, and its search for lower states, in the DFT code, 2 runs (85 atoms): 136 to 157 s each on one H100.", "RPBE relaxation of a bulk metal in the DFT code (1 atoms): 7 s on 8 vCPUs (AMD EPYC).", "RPBE relaxation of a clean slab, 2 runs (84 atoms): 270 to 388 s each on 16 vCPUs (AMD EPYC).", "RPBE single point of a clean slab, with the search for lower states, in the DFT code (84 atoms): 469 s on 16 vCPUs (AMD EPYC).", "RPBE states of a free atom in the DFT code (1 atoms): 84 s on 8 vCPUs (AMD EPYC 9755).", "RPBE points that settle a minimum, and its search for lower states, in the DFT code (85 atoms): 34 s on one H100.", "RPBE points that settle a saddle, and its search for lower states, in the DFT code, 2 runs (85 atoms): 40 to 44 s each on one H100."]}